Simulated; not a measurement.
{"material": "amorphous Al₀.₆Y₀.₄O₁.₅ on Si", "family": "amorphous insulators on silicon, germanium and other cubic channels", "design": {"channel": "Si", "host": "Al", "guest": "Y", "share": 0.4, "nitrogen": 0}, "what": "one cell of amorphous Al₀.₆Y₀.₄O₁.₅", "formula": "Al26Y18O66", "method": "Quenched from the melt with the learned potential PET-MAD, which also gave the vibrations, and relaxed with its cell in r²SCAN (our DFT code). The gap with vibrations is from one snapshot, so its difference from the gap at rest is noisy. A gap is at Γ. It passes over one filled level for every 20 anions, and up to as many empty ones that are spread over fewer than ten atoms. The optical permittivity is from r²SCAN in VASP.", "check_against_measurements": {"summary": "This method failed its check, against internal photoemission from one group on 12 channels and photoemission from seven groups on silicon. Between channels, a change in the insulator's conduction edge over the channel's valence edge was 0.68 eV off (root mean square), where 0.5 was allowed and predicting no change gives 0.70. A change of insulator was 0.69 eV off for electrons, against 0.64, and 0.87 for holes, against 0.92. Without silica, both were about twice as far off as predicting no change. Against internal photoemission, the conduction edges of insulators other than silica lay 0.5 eV too low on silicon, on average, and 0.5 eV too high on germanium. Barriers for holes were 0.7 eV too high on average, and Al₂O₃'s and HfO₂'s on silicon 0.9 to 2.3 eV too high. Nine of the alloy channels weren't compared, SiGe among them. The channel's gap, which the barrier for electrons subtracts, is unchecked, as are the density, the permittivity and the bonds.", "properties": {}}, "caveats": ["By our own rule, a cell is partly crystallised if its cations' strongest Bragg peak is over half a perfect crystal's. Glassy ones have 0.15 to 0.4 of it, and some lie between.", "The hybrid's gaps of these glasses can miss those of real films by about 2 eV either way. Silica's is 9.9 eV against a measured 8.9 (Afanas'ev and Stesmans, 2000)."], "quench_ps": 14.1, "partly_crystallised": false, "density_g_cm3": 3.862, "optical_permittivity_zz": 3.129, "gap_ev": {"r2scan": 4.44, "hse06": 5.471, "dielectric_dependent_pbe0": 6.879, "dielectric_dependent_pbe0_with_vibrations": 6.614}, "cations": {"Al": {"anions_around": 4.154, "median_bond_angstrom": 1.767}, "Y": {"anions_around": 6.667, "median_bond_angstrom": 2.312}}, "largest_force_left_ev_angstrom": 0.028, "structure_from_learned_potential": {"lattice_angstrom": [[11.322, 0.0, 0.0], [0.0, 11.322, 0.0], [0.0, 0.0, 11.322]], "sites_fractional": [["O", 0.443, 0.7323, 0.3238], ["O", 0.2734, 0.6006, 0.4383], ["O", 0.8157, 0.9752, 0.7514], ["Y", 0.9973, 0.1314, 0.2108], ["O", 0.4361, 0.9712, 0.3616], ["Al", 0.2069, 0.3725, 0.15], ["O", 0.3751, 0.0135, 0.621], ["O", 0.158, 0.7293, 0.2798], ["O", 0.8374, 0.97, 0.5137], ["Y", 0.0051, 0.5536, 0.3316], ["O", 0.5941, 0.053, 0.5601], ["Al", 0.0727, 0.8606, 0.2438], ["O", 0.2085, 0.9132, 0.7445], ["O", 0.1442, 0.9887, 0.1944], ["Al", 0.7557, 0.2771, 0.1615], ["O", 0.385, 0.2227, 0.7247], ["Al", 0.3465, 0.3422, 0.6391], ["Al", 0.8719, 0.5354, 0.0434], ["Al", 0.906, 0.8825, 0.405], ["Al", 0.1335, 0.2054, 0.9691], ["Al", 0.8247, 0.3305, 0.4147], ["O", 0.2599, 0.1295, 0.9172], ["O", 0.6391, 0.2793, 0.7154], ["Al", 0.8265, 0.521, 0.6972], ["O", 0.2613, 0.9018, 0.9982], ["O", 0.4075, 0.7741, 0.7324], ["O", 0.3968, 0.1826, 0.4286], ["O", 0.1198, 0.1692, 0.3528], ["O", 0.1389, 0.6633, 0.7529], ["O", 0.0475, 0.801, 0.0972], ["O", 0.2883, 0.4632, 0.7162], ["Al", 0.0782, 0.6413, 0.0808], ["O", 0.7795, 0.151, 0.0666], ["O", 0.5801, 0.4777, 0.008], ["O", 0.9704, 0.467, 0.6729], ["O", 0.0634, 0.875, 0.4087], ["Al", 0.5615, 0.5726, 0.1411], ["Y", 0.5348, 0.1176, 0.7508], ["Y", 0.7165, 0.3068, 0.9015], ["O", 0.2813, 0.3936, 0.0125], ["Y", 0.379, 0.7627, 0.9315], ["O", 0.837, 0.4848, 0.3871], ["O", 0.768, 0.651, 0.9908], ["O", 0.6711, 0.3159, 0.4503], ["O", 0.8485, 0.6736, 0.6938], ["Y", 0.1763, 0.4967, 0.8765], ["O", 0.1465, 0.5131, 0.1848], ["Al", 0.455, 0.0552, 0.4909], ["Y", 0.6049, 0.0392, 0.0635], ["O", 0.9294, 0.6218, 0.164], ["O", 0.1086, 0.2917, 0.8435], ["O", 0.2271, 0.6517, 0.0135], ["O", 0.4108, 0.0952, 0.1115], ["Y", 0.3181, 0.6265, 0.2061], ["Al", 0.3215, 0.8717, 0.6521], ["O", 0.521, 0.6556, 0.5457], ["Y", 0.6965, 0.6268, 0.4278], ["Al", 0.66, 0.5685, 0.9114], ["Al", 0.5339, 0.8598, 0.3142], ["O", 0.8581, 0.2119, 0.8347], ["O", 0.463, 0.4868, 0.2262], ["O", 0.1926, 0.2846, 0.588], ["Al", 0.5435, 0.7217, 0.6834], ["Y", 0.4907, 0.3315, 0.3539], ["O", 0.938, 0.2685, 0.5065], ["Y", 0.4515, 0.31, 0.062], ["O", 0.9072, 0.9125, 0.2526], ["O", 0.6147, 0.8938, 0.1875], ["O", 0.5614, 0.1967, 0.9365], ["Al", 0.9414, 0.7181, 0.5809], ["Al", 0.1685, 0.751, 0.436], ["O", 0.6017, 0.2703, 0.1912], ["O", 0.468, 0.3867, 0.55], ["Al", 0.0935, 0.8105, 0.7689], ["O", 0.5953, 0.6738, 0.8226], ["O", 0.1025, 0.4211, 0.4192], ["O", 0.4668, 0.681, 0.0783], ["Al", 0.6209, 0.3684, 0.5906], ["Al", 0.6829, 0.9277, 0.5426], ["Y", 0.296, 0.103, 0.2768], ["Al", 0.1068, 0.921, 0.0138], ["Al", 0.3518, 0.0272, 0.9849], ["Al", 0.3952, 0.6895, 0.4648], ["O", 0.6473, 0.8386, 0.4201], ["O", 0.673, 0.6358, 0.2302], ["O", 0.0096, 0.5468, 0.9705], ["Y", 0.1549, 0.5141, 0.588], ["Al", 0.0917, 0.2745, 0.4604], ["O", 0.8591, 0.7378, 0.4471], ["O", 0.8044, 0.3977, 0.0712], ["Y", 0.878, 0.0454, 0.9206], ["O", 0.016, 0.8784, 0.8858], ["O", 0.3231, 0.2957, 0.225], ["O", 0.7084, 0.4993, 0.598], ["O", 0.7511, 0.9089, 0.9868], ["Al", 0.9269, 0.9854, 0.6449], ["Y", 0.2209, 0.1154, 0.7202], ["O", 0.4773, 0.9655, 0.9137], ["O", 0.6493, 0.8339, 0.6636], ["O", 0.7627, 0.4821, 0.8334], ["Y", 0.9729, 0.2758, 0.7042], ["O", 0.0319, 0.0924, 0.6713], ["O", 0.998, 0.8457, 0.6455], ["Y", 0.7773, 0.7861, 0.144], ["Y", 0.7652, 0.8009, 0.8209], ["O", 0.8528, 0.2536, 0.2794], ["O", 0.0463, 0.0732, 0.0079], ["O", 0.2932, 0.8052, 0.516], ["O", 0.0597, 0.6572, 0.5025], ["O", 0.1028, 0.2642, 0.1111]]}, "structure_after_r2scan": {"lattice_angstrom": [[11.09, 0.042, 0.059], [0.042, 11.399, -0.061], [0.059, -0.061, 11.422]], "sites_fractional": [["O", 0.4433, 0.7332, 0.3239], ["O", 0.2727, 0.6018, 0.4343], ["O", 0.8065, 0.9823, 0.754], ["Y", 0.9935, 0.1306, 0.2064], ["O", 0.4315, 0.9726, 0.3612], ["Al", 0.206, 0.3721, 0.1485], ["O", 0.3681, 0.0127, 0.6167], ["O", 0.1562, 0.7285, 0.2798], ["O", 0.8348, 0.9704, 0.5161], ["Y", 0.0108, 0.5546, 0.3318], ["O", 0.5913, 0.0534, 0.5587], ["Al", 0.0706, 0.8595, 0.2444], ["O", 0.2042, 0.915, 0.7468], ["O", 0.1419, 0.9859, 0.1917], ["Al", 0.759, 0.2775, 0.1621], ["O", 0.3885, 0.2194, 0.7203], ["Al", 0.3446, 0.3375, 0.6384], ["Al", 0.8704, 0.5349, 0.0484], ["Al", 0.9021, 0.8817, 0.4064], ["Al", 0.1384, 0.2065, 0.9692], ["Al", 0.8264, 0.3342, 0.4148], ["O", 0.2686, 0.1305, 0.9176], ["O", 0.6428, 0.281, 0.7124], ["Al", 0.8259, 0.5224, 0.696], ["O", 0.2644, 0.9003, 0.9965], ["O", 0.4054, 0.7757, 0.7312], ["O", 0.3945, 0.1845, 0.4261], ["O", 0.1165, 0.1692, 0.3502], ["O", 0.1376, 0.6644, 0.7547], ["O", 0.0473, 0.7995, 0.0975], ["O", 0.2873, 0.4595, 0.7163], ["Al", 0.0791, 0.6411, 0.081], ["O", 0.792, 0.146, 0.0784], ["O", 0.5803, 0.4756, 0.0045], ["O", 0.9731, 0.4669, 0.6749], ["O", 0.0625, 0.8748, 0.4097], ["Al", 0.5661, 0.5696, 0.1393], ["Y", 0.5437, 0.1174, 0.7499], ["Y", 0.7149, 0.3137, 0.8999], ["O", 0.2794, 0.3892, 0.0103], ["Y", 0.3848, 0.7609, 0.9296], ["O", 0.8395, 0.4868, 0.3875], ["O", 0.7661, 0.6488, 0.9932], ["O", 0.6703, 0.3185, 0.4479], ["O", 0.846, 0.6733, 0.6952], ["Y", 0.1763, 0.4964, 0.8757], ["O", 0.1489, 0.5132, 0.1841], ["Al", 0.4498, 0.0577, 0.4899], ["Y", 0.6105, 0.0389, 0.0662], ["O", 0.9298, 0.6214, 0.1665], ["O", 0.1116, 0.286, 0.8418], ["O", 0.23, 0.6499, 0.0123], ["O", 0.4128, 0.0928, 0.1106], ["Y", 0.3211, 0.6276, 0.2045], ["Al", 0.3181, 0.8723, 0.6519], ["O", 0.5214, 0.6553, 0.5452], ["Y", 0.6958, 0.625, 0.4248], ["Al", 0.6575, 0.5715, 0.9104], ["Al", 0.532, 0.8614, 0.314], ["O", 0.8603, 0.2159, 0.8411], ["O", 0.4651, 0.4874, 0.2256], ["O", 0.1898, 0.2826, 0.5885], ["Al", 0.5438, 0.7218, 0.6823], ["Y", 0.4882, 0.3329, 0.3527], ["O", 0.9362, 0.271, 0.5086], ["Y", 0.4515, 0.3049, 0.061], ["O", 0.9037, 0.9076, 0.2553], ["O", 0.6137, 0.8942, 0.1877], ["O", 0.5681, 0.1939, 0.9361], ["Al", 0.9385, 0.7204, 0.5828], ["Al", 0.1674, 0.7506, 0.4354], ["O", 0.6021, 0.2694, 0.1899], ["O", 0.4653, 0.3862, 0.5491], ["Al", 0.0907, 0.8106, 0.7718], ["O", 0.5923, 0.6771, 0.8233], ["O", 0.1055, 0.4196, 0.419], ["O", 0.4723, 0.679, 0.0764], ["Al", 0.6203, 0.3689, 0.589], ["Al", 0.6789, 0.9266, 0.542], ["Y", 0.2949, 0.1035, 0.2749], ["Al", 0.1074, 0.9196, 0.0168], ["Al", 0.3565, 0.0244, 0.9837], ["Al", 0.3953, 0.6898, 0.4635], ["O", 0.6453, 0.8404, 0.4189], ["O", 0.6761, 0.6343, 0.2295], ["O", 0.0095, 0.5451, 0.9732], ["Y", 0.1563, 0.5149, 0.5872], ["Al", 0.0918, 0.2742, 0.4593], ["O", 0.8564, 0.7389, 0.4507], ["O", 0.805, 0.3968, 0.072], ["Y", 0.8809, 0.0485, 0.9203], ["O", 0.0112, 0.877, 0.8899], ["O", 0.3234, 0.2953, 0.2223], ["O", 0.7083, 0.4986, 0.5967], ["O", 0.7543, 0.9096, 0.9882], ["Al", 0.9212, 0.9871, 0.647], ["Y", 0.2199, 0.1152, 0.7239], ["O", 0.4852, 0.9634, 0.9133], ["O", 0.6491, 0.8341, 0.6622], ["O", 0.7601, 0.4846, 0.83], ["Y", 0.9724, 0.2768, 0.7046], ["O", 0.0275, 0.0922, 0.6749], ["O", 0.9913, 0.8468, 0.6516], ["Y", 0.7778, 0.7861, 0.1431], ["Y", 0.7655, 0.8063, 0.8216], ["O", 0.8563, 0.2595, 0.28], ["O", 0.0524, 0.0728, 0.0057], ["O", 0.2918, 0.8039, 0.5173], ["O", 0.0592, 0.6584, 0.505], ["O", 0.1013, 0.264, 0.1103]]}, "run_times": ["r²SCAN and HSE06 on the channel's crystal in our DFT code (8 atoms): 26 s on 16 vCPUs (Intel Xeon).", "melt, quench and vibrations of the glass with PET-MAD, 6 runs (110 atoms): 780 to 2,327 s each on 4 vCPUs (AMD EPYC, Intel Xeon).", "r²SCAN relaxation of the glass in our DFT code, 6 runs (110 atoms): 88 to 298 s each on 16 vCPUs (AMD EPYC, Intel Xeon).", "levels of the glass in our DFT code, once with HSE06 and twice with dielectric-dependent PBE0, 6 runs (110 atoms): 151 to 569 s each on 16 vCPUs (AMD EPYC).", "melt and quench of the insulator on the channel with PET-MAD, 10 runs (229 atoms): 846 to 1,497 s each on 16 vCPUs (AMD EPYC, Intel Xeon).", "r²SCAN relaxation of the stack in our DFT code, 10 runs (229 atoms): 102 to 532 s each on 16 vCPUs (AMD EPYC, Intel Xeon)."]}